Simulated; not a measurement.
{"formula": "Pd2Zn13", "space_group": "C2/m", "property": "Bader charges", "method": {"name": "r²SCAN, with Bader's analysis of the density", "program": "our DFT code", "known_error": "In our tests on over 100 crystals, our DFT code's and VASP's mean charges of an element differed by 0.01 e in the median, and by about 0.3 e at most, in perchlorates, where our DFT code's match a calculation with all the electrons."}, "notes": ["Sites are numbered by element in the order of the structure's list, and are given only where an element's atoms differ by 0.05 e or more.", "A Bader charge is not an oxidation state: in a salt it's usually smaller, and in an alloy it also counts how the atoms share the space.", "Our own script averages the atoms' charges, and gives any maximum of the density on a bond between two like atoms of a non-metal or metalloid to those atoms.", "Electrons between the atoms, as in an electride, count as an atom's unless the density has a maximum there."], "structure": {"cell": {"a": 6.602, "b": 8.094, "c": 8.67, "beta": 112.22}, "sites": [["Pd", "4i", 0.2533, 0, 0.3562], ["Zn", "2a", 0, 0, 0], ["Zn", "4i", 0.1461, 0, 0.6469], ["Zn", "4i", 0.4301, 0, 0.122], ["Zn", "8j", 0.0705, 0.2865, 0.3802], ["Zn", "8j", 0.1995, 0.2639, 0.1299]], "relaxed_in": "r²SCAN", "starting_structure": "a calculated one from the Alexandria database"}, "values": {"mean_charges_e": {"Pd": -0.61, "Zn": 0.09}, "charges_of_unlike_sites_e": {"Zn1": 0.11, "Zn2": 0.11, "Zn3": 0.03, "Zn4": 0.18, "Zn5": 0.02}, "mean_basin_volumes_Å3": {"Pd": 18.1, "Zn": 13.7}}, "ground_state": {"method": "r²SCAN", "program": "our DFT code", "energy_above_hull_meV_per_atom": 67, "magnetic_order": "none"}, "run_times": {"this_property": ["Our DFT code, r²SCAN single point with Bader charges (15 atoms, 420 k-points): 41 s on 16 vCPUs (Intel Xeon)."]}}